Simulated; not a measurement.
{"material": "amorphous SiO₂/largely crystalline HfO₂ with an oxide layer of 75% Ga and 25% Mo", "family": "dipole layers between amorphous silica and largely crystalline hafnia", "design": {"dopant": "Mo", "codopant": "Ga", "share": 75}, "added_cations_1e14_per_cm2": {"Ga": 5.44, "Mo": 1.81}, "method": "Learned potentials made this structure. NEP89 quenched the two films, and PET-MAD relaxed them, and then, with every mass set to 25 u, melted the middle of the stack at 5000 K, held it at 3200 K for 4.5 ps, cooled it to 1400 K in 9 ps and then to 100 K, and relaxed it. r²SCAN at 500 eV (PAW, Γ point, dipole correction) then relaxed it for up to 12 steps, towards 0.12 eV/Å. Atoms tagged 0 stayed where the potentials put them, and those tagged 2 moved as one body. The undoped stacks' and crystalline oxides' values were calculated beforehand in the DFT code, with the same PAW files. A threshold shift is the vacuum step of a blank, which is the same stack with a layer of HfO₂, less this stack's.", "check_against_measurements": "This method missed its check: for six elements, differences between mean shifts were 0.32 V off, where 0.25 was allowed and predicting no change gives 0.44. That supports a large change's direction, and not its size. The other quantities are unchecked. No measured shift was compared for Ga. No measured shift was compared for Mo.", "limits": "There is no silicon channel, gate metal or fixed charge, and the layer was put at the interface by hand. The potentials have no explicit long-range electrostatics. PET-MAD's energies favour large dipoles more than r²SCAN's do, so it probably exaggerates differences between layers. The slab's free faces can set its gap. The melt's height is fixed by an assumed volume for each oxide, which the added thickness mostly repeats.", "note": "This is one small glass. Its step scatters from glass to glass by 0.6 to 1.2 V, depending on the layer, so only the mean of many is a prediction. A state's shares are as the DFT code divides it among the atoms, and another division would give other shares.", "zero_of_the_shifts": "The blank only adds HfO₂ to HfO₂, which should shift nothing, yet its vacuum step lies 0.26 ± 0.05 V from that of the stack with no layer, for an unknown cause. So the zero of these shifts is unsure by about that much, and those from the blank were mostly more negative than the measured ones.", "threshold_shift_of_all_cells_V": {"mean": 0.204, "standard_error": 0.068, "cells": 126, "mean_from_the_stack_with_no_layer": 0.467}, "r2SCAN": {"vacuum_step_hafnia_less_silica_eV": -2.231, "slab_gap_eV": 2.645, "highest_filled_state_shares": {"O": 0.95, "Si": 0.04, "Hf": 0.0, "Ga": 0.0, "Mo": 0.01}, "lowest_empty_state_shares": {"O": 0.41, "Si": 0.0, "Hf": 0.02, "Ga": 0.01, "Mo": 0.56}, "threshold_shift_V": 0.377, "largest_force_left_eV_per_angstrom": 0.096, "dopants": {"Ga": {"effective_coordination_number": 3.77, "oxygen_bond_angstrom": 1.834, "share_of_its_oxygens_on_Si": 0.35, "share_of_its_oxygens_on_Hf": 0.55}, "Mo": {"effective_coordination_number": 3.83, "oxygen_bond_angstrom": 1.782, "share_of_its_oxygens_on_Si": 0.25, "share_of_its_oxygens_on_Hf": 0.38}}, "Si_O_Si_bridges": 44, "oxygens_on_one_Si": 9, "O_O_bonds": 0}, "structure_from_the_learned_potentials": {"cell_angstrom": [10.5, 10.5, 29.0], "elements": "O O O O O O O O O O Si O O Si O Si O Si Si Si O O Si O Si Si O O O O O O O O O Si Si Si Si O O O O Si Si Si Si O O O O O O Si O Si Si Si O Si Si O O O Si O O O O O O O Hf O O Hf O O O Hf Hf O Hf O Hf Hf Hf Hf O Hf O O Hf O O O Hf Hf Hf O O O O O O O O O O O O Hf Hf O Hf Hf O O O Hf O O Hf O O O O O Hf O O O O O O Hf O O Hf O O O O Hf O Ga Mo Ga O Ga O Ga O O O Ga O O O Mo O O O O O O Ga", "tags": "00000010100110011001011100111000000101111111001101010010101110101011111111121122221111221121212211222221111222121122121111112121212212212211222211111111111111111111111", "positions_angstrom": [[5.554, 1.892, 6.168], [6.562, 4.452, 5.66], [10.26, 9.547, 7.606], [0.335, 1.472, 8.724], [4.855, 10.169, 7.533], [3.696, 0.195, 5.192], [0.498, 5.342, 12.343], [0.95, 10.071, 5.279], [9.725, 7.437, 13.201], [6.982, 8.707, 7.634], [5.445, 3.518, 6.462], [5.047, 7.636, 13.068], [4.629, 0.842, 11.378], [2.313, 3.588, 6.096], [0.058, 5.784, 7.871], [3.49, 7.256, 9.59], [6.465, 0.8, 15.24], [0.138, 5.9, 6.257], [1.889, 1.726, 8.328], [6.55, 8.29, 12.873], [4.656, 7.613, 8.438], [2.933, 8.723, 10.023], [4.586, 6.218, 12.399], [7.871, 3.415, 9.327], [2.177, 0.62, 5.652], [10.296, 10.442, 8.934], [5.921, 5.235, 12.389], [2.193, 0.083, 11.758], [9.497, 2.592, 11.158], [8.821, 9.131, 5.575], [3.919, 3.954, 6.004], [5.776, 3.847, 8.052], [0.394, 7.495, 5.907], [2.238, 0.575, 7.261], [6.264, 9.827, 5.392], [6.056, 0.185, 11.063], [7.304, 8.705, 6.02], [3.108, 1.307, 11.198], [0.646, 5.829, 9.374], [3.509, 5.321, 13.182], [8.808, 0.575, 9.401], [2.225, 6.315, 9.162], [4.145, 6.529, 10.874], [5.122, 1.672, 15.125], [7.601, 5.665, 6.102], [6.919, 4.729, 8.856], [8.365, 2.03, 10.119], [6.519, 9.804, 12.358], [7.612, 5.646, 7.725], [5.145, 2.813, 16.348], [9.173, 5.46, 5.656], [10.085, 3.367, 13.386], [2.057, 3.175, 7.644], [10.387, 9.056, 6.063], [0.464, 9.608, 10.12], [5.102, 0.3, 6.048], [7.215, 5.756, 11.542], [5.566, 8.991, 8.398], [0.311, 4.41, 10.092], [1.752, 9.225, 11.02], [10.024, 4.133, 11.574], [7.103, 7.134, 5.565], [6.62, 5.705, 10.044], [1.957, 2.213, 5.23], [0.249, 6.902, 11.998], [1.336, 4.87, 5.746], [5.9, 9.598, 9.858], [8.557, 4.931, 11.745], [2.803, 2.656, 12.02], [10.391, 6.913, 10.381], [2.831, 1.569, 9.62], [7.031, 1.453, 10.876], [4.792, 2.952, 18.445], [1.116, 10.362, 16.033], [8.308, 6.957, 20.081], [1.317, 7.236, 22.276], [6.548, 4.233, 18.022], [10.202, 9.381, 18.176], [8.317, 5.87, 23.751], [10.067, 4.571, 23.38], [4.819, 1.987, 22.279], [4.819, 5.867, 23.748], [10.038, 5.53, 19.701], [8.407, 1.695, 20.136], [1.31, 3.048, 18.372], [8.395, 8.19, 18.279], [6.565, 9.819, 23.378], [6.57, 4.574, 23.378], [8.243, 4.415, 19.907], [6.599, 0.286, 19.682], [6.566, 8.347, 21.986], [1.359, 6.959, 20.14], [1.316, 1.985, 22.28], [3.068, 9.472, 17.915], [1.316, 8.676, 23.801], [8.315, 0.618, 23.755], [4.82, 8.218, 18.354], [10.078, 0.276, 19.708], [10.065, 9.821, 23.379], [3.068, 3.096, 21.994], [10.067, 3.097, 21.992], [8.314, 8.676, 23.798], [4.82, 3.427, 23.805], [1.402, 9.634, 19.926], [5.326, 8.423, 16.233], [4.806, 6.964, 20.115], [4.85, 4.43, 19.872], [4.814, 0.618, 23.75], [10.067, 8.346, 21.988], [3.067, 8.348, 21.988], [4.701, 1.708, 20.095], [8.316, 7.235, 22.273], [3.095, 5.558, 19.661], [9.797, 5.336, 15.021], [4.816, 7.235, 22.274], [3.068, 4.571, 23.381], [1.279, 1.724, 20.013], [1.318, 5.866, 23.749], [6.507, 6.989, 18.202], [6.555, 5.631, 19.68], [10.134, 6.917, 18.257], [5.875, 5.431, 15.22], [1.34, 8.139, 18.49], [3.078, 6.962, 18.171], [8.318, 3.428, 23.805], [6.551, 9.521, 18.056], [10.064, 5.818, 21.793], [5.169, 2.619, 13.823], [8.317, 1.984, 22.28], [9.53, 1.376, 15.103], [1.316, 3.425, 23.808], [3.059, 0.569, 21.794], [8.176, 6.977, 16.358], [3.067, 5.82, 21.794], [10.063, 0.569, 21.795], [3.072, 0.296, 19.689], [4.816, 8.675, 23.802], [6.564, 0.569, 21.794], [8.301, 2.964, 18.477], [4.79, 9.671, 19.832], [1.314, 0.616, 23.753], [6.569, 5.819, 21.791], [6.57, 3.098, 21.991], [3.065, 9.822, 23.379], [2.997, 1.562, 18.005], [6.526, 4.08, 16.125], [9.869, 3.096, 15.104], [6.712, 9.761, 16.083], [0.84, 3.141, 16.086], [3.896, 3.584, 13.057], [10.045, 4.056, 18.231], [2.726, 0.282, 16.556], [3.057, 4.087, 18.127], [7.377, 7.337, 11.855], [1.439, 8.026, 12.076], [9.941, 0.142, 16.545], [7.252, 8.187, 14.35], [8.509, 9.496, 16.418], [0.393, 7.686, 15.804], [9.527, 7.038, 15.03], [9.903, 1.48, 17.997], [6.589, 1.73, 18.314], [8.265, 3.415, 16.181], [8.332, 9.654, 19.818], [3.827, 0.747, 15.257], [1.335, 4.448, 19.886], [6.38, 7.058, 15.633]]}, "structure_after_r2SCAN": {"cell_angstrom": [10.5, 10.5, 29.0], "elements": "O O O O O O O O O O Si O O Si O Si O Si Si Si O O Si O Si Si O O O O O O O O O Si Si Si Si O O O O Si Si Si Si O O O O O O Si O Si Si Si O Si Si O O O Si O O O O O O O Hf O O Hf O O O Hf Hf O Hf O Hf Hf Hf Hf O Hf O O Hf O O O Hf Hf Hf O O O O O O O O O O O O Hf Hf O Hf Hf O O O Hf O O Hf O O O O O Hf O O O O O O Hf O O Hf O O O O Hf O Ga Mo Ga O Ga O Ga O O O Ga O O O Mo O O O O O O Ga", "tags": "00000010100110011001011100111000000101111111001101010010101110101011111111121122221111221121212211222221111222121122121111112121212212212211222211111111111111111111111", "positions_angstrom": [[5.554, 1.892, 6.168], [6.562, 4.452, 5.66], [10.26, 9.547, 7.606], [0.335, 1.472, 8.724], [4.855, 10.169, 7.533], [3.696, 0.195, 5.192], [0.52, 5.335, 12.328], [0.95, 10.071, 5.279], [9.751, 7.419, 13.194], [6.982, 8.707, 7.634], [5.445, 3.518, 6.462], [5.086, 7.696, 13.087], [4.625, 0.879, 11.374], [2.313, 3.588, 6.096], [0.058, 5.784, 7.871], [3.489, 7.274, 9.584], [6.454, 0.984, 15.249], [0.138, 5.9, 6.257], [1.889, 1.726, 8.328], [6.58, 8.362, 12.852], [4.656, 7.613, 8.438], [2.903, 8.736, 9.99], [4.603, 6.29, 12.409], [7.895, 3.437, 9.322], [2.177, 0.62, 5.652], [10.296, 10.442, 8.934], [5.922, 5.289, 12.384], [2.199, 0.083, 11.765], [9.486, 2.607, 11.177], [8.821, 9.131, 5.575], [3.919, 3.954, 6.004], [5.776, 3.847, 8.052], [0.394, 7.495, 5.907], [2.238, 0.575, 7.261], [6.264, 9.827, 5.392], [6.046, 0.224, 11.032], [7.304, 8.705, 6.02], [3.096, 1.318, 11.201], [0.661, 5.823, 9.363], [3.507, 5.402, 13.179], [8.814, 0.592, 9.404], [2.244, 6.293, 9.179], [4.164, 6.606, 10.889], [5.12, 1.864, 15.111], [7.601, 5.665, 6.102], [6.919, 4.729, 8.856], [8.37, 2.047, 10.109], [6.536, 9.866, 12.325], [7.612, 5.646, 7.725], [5.159, 3.017, 16.329], [9.173, 5.46, 5.656], [10.121, 3.405, 13.41], [2.057, 3.175, 7.644], [10.387, 9.056, 6.063], [0.444, 9.616, 10.135], [5.102, 0.3, 6.048], [7.22, 5.792, 11.535], [5.566, 8.991, 8.398], [0.311, 4.405, 10.078], [1.746, 9.236, 11.011], [10.017, 4.153, 11.548], [7.103, 7.134, 5.565], [6.626, 5.712, 10.041], [1.957, 2.213, 5.23], [0.278, 6.895, 11.982], [1.336, 4.87, 5.746], [5.886, 9.608, 9.857], [8.56, 4.96, 11.758], [2.784, 2.673, 12.022], [10.406, 6.906, 10.375], [2.82, 1.574, 9.627], [7.013, 1.492, 10.833], [4.81, 3.181, 18.426], [1.127, 10.434, 16.101], [8.338, 7.171, 20.098], [1.335, 7.454, 22.269], [6.572, 4.464, 17.996], [10.22, 9.59, 18.2], [8.334, 6.089, 23.745], [10.085, 4.79, 23.374], [4.837, 2.205, 22.272], [4.837, 6.086, 23.741], [10.06, 5.743, 19.694], [8.434, 1.917, 20.134], [1.33, 3.26, 18.353], [8.417, 8.394, 18.277], [6.583, 10.038, 23.371], [6.588, 4.793, 23.372], [8.26, 4.633, 19.897], [6.588, 0.515, 19.674], [6.583, 8.566, 21.979], [1.377, 7.181, 20.133], [1.334, 2.204, 22.273], [3.11, 9.693, 17.924], [1.334, 8.894, 23.794], [8.333, 0.836, 23.748], [4.834, 8.436, 18.36], [10.086, 0.495, 19.706], [10.083, 10.04, 23.372], [3.086, 3.315, 21.987], [10.085, 3.316, 21.986], [8.332, 8.895, 23.791], [4.838, 3.646, 23.798], [1.427, 9.855, 19.923], [5.366, 8.567, 16.235], [4.83, 7.179, 20.101], [4.878, 4.649, 19.855], [4.831, 0.836, 23.744], [10.085, 8.565, 21.982], [3.085, 8.567, 21.982], [4.711, 1.933, 20.081], [8.334, 7.454, 22.266], [3.11, 5.772, 19.647], [9.925, 5.376, 15.086], [4.834, 7.454, 22.267], [3.086, 4.79, 23.374], [1.288, 1.946, 20.006], [1.336, 6.085, 23.742], [6.569, 7.233, 18.216], [6.584, 5.85, 19.67], [10.146, 7.14, 18.261], [5.996, 5.597, 15.157], [1.364, 8.367, 18.478], [3.091, 7.174, 18.168], [8.336, 3.647, 23.798], [6.47, 9.789, 18.053], [10.082, 6.037, 21.786], [5.176, 2.774, 13.792], [8.335, 2.203, 22.273], [9.548, 1.465, 15.117], [1.334, 3.643, 23.801], [3.077, 0.788, 21.787], [8.248, 7.124, 16.32], [3.085, 6.039, 21.787], [10.08, 0.787, 21.788], [3.093, 0.511, 19.686], [4.834, 8.894, 23.795], [6.582, 0.788, 21.787], [8.324, 3.182, 18.462], [4.791, 9.875, 19.873], [1.332, 0.835, 23.746], [6.586, 6.038, 21.784], [6.588, 3.316, 21.984], [3.083, 10.041, 23.372], [3.009, 1.773, 17.995], [6.575, 4.246, 16.101], [9.904, 3.188, 15.12], [6.688, 9.953, 16.099], [0.888, 3.209, 16.106], [3.874, 3.668, 12.991], [10.069, 4.274, 18.226], [2.72, 0.492, 16.55], [3.074, 4.307, 18.123], [7.388, 7.375, 11.851], [1.454, 8.028, 12.068], [9.944, 0.297, 16.556], [7.295, 8.342, 14.318], [8.468, 9.692, 16.506], [0.456, 7.784, 15.77], [9.608, 7.074, 15.028], [9.903, 1.675, 17.995], [6.606, 1.967, 18.324], [8.299, 3.537, 16.19], [8.32, 9.877, 19.777], [3.811, 0.961, 15.25], [1.355, 4.668, 19.877], [6.441, 7.237, 15.59]]}, "run_times": ["melt and quench of 2 cells with the learned potential PET-MAD, 64 runs (167 atoms): 2,276 to 6,122 s each on 4 vCPUs (AMD EPYC, Intel Xeon).", "r²SCAN relaxation, 128 runs (167 atoms): 87 to 890 s each on 16 vCPUs (AMD EPYC, Intel Xeon).", "HSE06 single point, 4 runs (167 atoms): 673 to 1,024 s each on 16 vCPUs (AMD EPYC, Intel Xeon)."]}